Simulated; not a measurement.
{"formula": "Ag2ScSn3Te6", "space_group": "C2/m", "property": "orbital make-up of the electronic states", "method": {"name": "r²SCAN+rVV10, with Löwdin's projections of the states", "program": "our DFT code", "known_error": "In our tests on 61 crystals, our DFT code and VASP agreed within 0.05 eV on a centre and 1 point on a share nine times in ten, but another choice of orbitals often changes a share by 10 to 60% of itself, and typically moves a centre by 0.1 eV, or by 0.3 for an early metal's d and 0.7 for a metal's p."}, "notes": ["Our DFT code projects the states on free atoms' orbitals, made orthogonal by Löwdin's method, and our own script averages over energy, so counts and shares are approximate.", "A shell's centre is the mean energy of the middle 80% of its filled states, over all its element's atoms, and its marks are the means around their 10% and 90% points. Its count includes its share of the bonds, so a formally empty shell has one too.", "Energies are from the Fermi level, and states are counted down to −12 eV, or −17 for Sc 3d, Sn 5s, Sn 5p, Te 5s and Te 5p. A shell may have gaps between its marks, so its centre is a mean and needn't be a level. Weight in a distant band can pull a mark far out, and the centre too.", "Densities of states are of both spins, and are converged to about 5%, except beside narrow peaks and in dips. Those at the Fermi level are averaged over about 0.1 eV, so beside a steep edge they take in its tail.", "The rest of the states lies in shells that aren't named, such as most elements' outer s, or in no orbital, as between the atoms. Most metals' empty p shells aren't projected on, so their neighbours' counts and shares take in part of that weight.", "The d shell of Sc is wide enough to take in part of the neighbours' states, so its weight in the filled states and at the Fermi level can be too high.", "These states are calculated without spin–orbit coupling, which would split Sn 5p and Te 5p."], "values": {"filled_shells": {"Ag 4d": {"electrons_per_atom": 9.9, "centre_eV": -4.22, "lower_mark_eV": -4.8, "upper_mark_eV": -2.9}, "Sc 3d": {"electrons_per_atom": 1.7, "centre_eV": -2.43, "lower_mark_eV": null, "upper_mark_eV": -0.5}, "Sn 5s": {"electrons_per_atom": 1.8, "centre_eV": -6.23, "lower_mark_eV": -9.6, "upper_mark_eV": -1.0}, "Sn 5p": {"electrons_per_atom": 2.0, "centre_eV": null, "lower_mark_eV": null, "upper_mark_eV": -1.3}, "Te 5s": {"electrons_per_atom": 1.8, "centre_eV": -11.4, "lower_mark_eV": -12.2, "upper_mark_eV": -7.9}, "Te 5p": {"electrons_per_atom": 4.5, "centre_eV": -2.87, "lower_mark_eV": -5.6, "upper_mark_eV": -0.9}}, "states_at_the_fermi_level_per_eV_per_atom": 0.25, "mean_states_per_eV_per_atom_in_ranges_from_the_fermi_level": {"−1.5 to 0 eV": 0.49, "−0.3 to 0 eV": 0.34, "0 to 0.3 eV": 0.18, "0 to 1.5 eV": 0.27}, "shares_at_the_fermi_level_percent": {"Te 5p": 54, "Sn 5s": 17, "Sc 3d": 9, "Sn 5p": 8, "Ag 4d": 5, "Te 5s": 2, "the rest": 4}, "states_at_the_fermi_level_per_eV_per_atom_of_its_element": {"Ag 4d": 0.079, "Sc 3d": 0.27, "Sn 5s": 0.17, "Sn 5p": 0.078, "Te 5s": 0.01, "Te 5p": 0.27}}, "structure": {"cell": {"a": 7.477, "b": 12.966, "c": 7.481, "beta": 109.53}, "sites": [["Ag", "4g", 0, 0.3295, 0], ["Sc", "2a", 0, 0, 0], ["Sn", "2d", 0, 0.5, 0.5], ["Sn", "4h", 0, 0.1612, 0.5], ["Te", "4i", 0.2491, 0, 0.7633], ["Te", "8j", 0.2414, 0.1623, 0.2316]], "relaxed_in": "r²SCAN+rVV10", "starting_structure": "a calculated one from the Alexandria database"}, "ground_state": {"method": "r²SCAN+rVV10", "program": "our DFT code", "energy_above_hull_meV_per_atom": 38, "magnetic_order": "none"}, "notes_on_the_results": {"notes": ["Part of Sn 5p lies far down, among the s bands, which pull its lower mark down to −11.4 eV, and can pull its centre too, which comes out at −4.15 eV, so neither is given as a value.", "Part of Sc 3d lies far down, among the s bands, which pull its lower mark down to −7.5 eV, so that isn't given as a value.", "Within 1.5 eV of the Fermi level the density of states, per eV and atom and averaged over about 0.1 eV, is highest (1.06) at the upper end of that range. Within 1.5 eV of the Fermi level it is lowest (0.018) at +0.70 eV."]}, "run_times": {"this_property": ["Our DFT code, r²SCAN+rVV10 single point with density of states (12 atoms, 180 k-points, 1,210-point k-mesh for the density of states): 94 s on 16 vCPUs (AMD EPYC)."]}}